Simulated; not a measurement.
{"formula": "CuHg2AlS4", "space_group": "I-4", "property": "point defect", "of": {"defect": "Mg on Al's site"}, "method": {"name": "r²SCAN supercell at one k-point, searched from several starting structures in PBEsol, corrected for its size, and set against HSE06's band edges", "program": "VASP 6.6.1, with our DFT code for the band edges and the permittivity, and pydefect 0.10.1 for the correction", "known_error": "Twenty-four acceptors' levels were 0.26 eV from measured ones on average, and mostly too deep; formation energies were 0.5 eV off for Schottky and Frenkel pairs, nearly all in halides, and a like calculation of neutral oxygen vacancies was 0.8 eV off."}, "notes": ["Charges from +1 to −1 were calculated, in a supercell of 48 atoms whose images lie 10.5 Å apart. There, at one mean-value k-point, away from Γ, VASP relaxed nine defect structures with PBEsol, and then, with r²SCAN, the best at each charge that the defect held. A relaxation stops, often at its first step in the second functional, once it is predicted to gain under 4 meV more in the first or 8 meV in the second, and that gain is counted. One that runs out of steps may have up to 50 meV left. The size correction (after Kumagai and Oba) uses a static permittivity of 14.1 to 19.0 by axis, from our DFT code's perturbation theory with r²SCAN. That functional gives this crystal a direct gap of only 0.50 eV, so the permittivity is a rough one, from a coarse k-mesh that avoids the points of high symmetry.", "The remaining notes are on the crystal's structure and ground state.", "r²SCAN puts Cu's and Ag's filled d levels too high, so such a compound's gap is typically 0.6 to 1.1 eV too narrow, and can close."], "caution": "Some of these results are doubtful; see the notes after them.", "structure": {"cell": {"a": 5.648, "c": 10.938}, "sites": [["Cu", "2a", 0, 0, 0], ["Hg", "2b", 0, 0, 0.5], ["Hg", "2c", 0, 0.5, 0.25], ["Al", "2d", 0, 0.5, 0.75], ["S", "8g", 0.2057, 0.2531, 0.8745]], "relaxed_in": "r²SCAN", "starting_structure": "a calculated one from the Alexandria database"}, "values": {"host_band_gap_eV": 1.33, "stable_charges": [0, -1], "transition_levels": [{"charges": "0/-1", "above_valence_band_eV": 0.07, "below_conduction_band_eV": 1.26, "kind": "probably a shallow acceptor"}], "formation_energy_with_fermi_level_at_valence_band_top_eV": {"+1": 1.38, "0": 1.16, "-1": 1.24}, "formation_energy_with_fermi_level_in_mid_gap_eV": 0.57, "growth_for_these_energies": {"favours_the_defect": "most", "chemical_potentials_from_elements_at_0_K_eV": {"Mg": -2.87, "Al": -2.79}, "in_equilibrium_with": ["the phases into which the crystal would decompose, in its place", "solid CuAlS₂ from the Materials Project", "solid MgS from the Materials Project", "solid Cu₃AlS₄ from our own calculations"]}, "unpaired_electrons": {"0": 1, "-1": 0}}, "ground_state": {"method": "r²SCAN", "program": "our DFT code", "energy_above_hull_meV_per_atom": 16, "magnetic_order": "none"}, "notes_on_the_results": {"notes": ["Aligned by the mean electrostatic potential, HSE06's valence-band top lies 0.64 eV below r²SCAN's, and its conduction-band bottom 0.18 eV above r²SCAN's, whose gap is 0.51 eV with the supercell's settings. These values leave out spin–orbit coupling, which narrows the ground state's gap by 0.03 eV. Unless it is said below, a deep level stays put while those edges move, so its depth changes by that edge's shift.", "No positive state was found to be stable in the gap (though the crossing (+1/0) lies only 0.21 eV inside the valence band). At a charge of 0 the hole has a wide orbital made of the band's own states, so that hole's energy is counted from the valence-band top, and moves with it from r²SCAN to HSE06.", "At a charge of −1, it has 4 S at 2.40 Å, where Al had 4 S at 2.27 Å. At a charge of 0, with one unpaired electron and 57% of the atoms' spin on six Cu, it has 4 S at 2.41 Å, where Al had 4 S at 2.27 Å.", "At a charge of +1 it or the atoms near it can rearrange, but the best such structure that was found misses being stable by 0.21 eV where it comes nearest: it has 4 S at 2.33 to 2.44 Å, where Al had 4 S at 2.27 Å, and lies 0.5 Å off the site, and 2 S atoms have moved 0.8 Å off their sites, and two S have formed a bond of 2.19 Å.", "These energies put the crystal 16 meV per atom above its competing phases of other formulas, which is within the functional's error, so it is taken as level with them, which narrows the chemical potentials' range or fixes them.", "With the Fermi level less than 0.10 eV below the conduction-band bottom its energy is below zero, so it would form until it had pushed the Fermi level back.", "The level (0/−1) is probably shallow, since nearly all of its depth is the correction for the cell's size. Only the nearest neighbours are listed, so longer bonds may be left out."]}, "run_times": {"this_property": ["Our DFT code, r²SCAN single point (8 atoms, 4×4×4 k-mesh): 11 s on 4 vCPUs (Intel Xeon Platinum 8259CL).", "Our DFT code, HSE06 single point with band energies (8 atoms, 5×5×5 k-mesh, bands at 1 k-point): 36 s on 16 vCPUs (AMD EPYC).", "Our DFT code, r²SCAN single point with band energies (8 atoms, 5×5×5 k-mesh, bands at 4 k-points): 7 s on 4 vCPUs (Intel Xeon).", "Our DFT code, r²SCAN DFPT permittivity and Born charges with their ground state (8 atoms, 4×4×4 k-mesh): 10 min on 4 vCPUs (Intel Xeon Platinum 8259CL).", "Our DFT code, r²SCAN DFPT Γ-point phonons with their ground state (8 atoms, 4×4×4 k-mesh): 30 min on 4 vCPUs (Intel Xeon Platinum 8259CL).", "pydefect, finite-size charge corrections, 8 runs: 3 to 4 s each on 4 vCPUs (Intel Xeon), summing to 29 s.", "Its runs, timed or not, include those on the perfect crystal, and any on an element, but not those behind its hull of competing phases."]}}